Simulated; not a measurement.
{"formula": "MgPd2In6", "space_group": "C2/m", "property": "orbital make-up of the electronic states", "method": {"name": "r²SCAN, with Löwdin's projections of the states", "program": "our DFT code", "known_error": "In our tests on 61 crystals, our DFT code and VASP agreed within 0.05 eV on a centre and 1 point on a share nine times in ten, but another choice of orbitals often changes a share by 10 to 60% of itself, and typically moves a centre by 0.1 eV, or by 0.3 for an early metal's d and 0.7 for a metal's p."}, "notes": ["Our DFT code projects the states on free atoms' orbitals, made orthogonal by Löwdin's method, and our own script averages over energy, so counts and shares are approximate.", "A shell's centre is the mean energy of the middle 80% of its filled states, over all its element's atoms, and its marks are the means around their 10% and 90% points. Its count includes its share of the bonds, so a formally empty shell has one too.", "Energies are from the Fermi level, and states are counted down to −12 eV, or −17 for In 5s and In 5p. A shell may have gaps between its marks, so its centre is a mean and needn't be a level. Weight in a distant band can pull a mark far out, and the centre too.", "Densities of states are of both spins, and are converged to about 5%, except beside narrow peaks and in dips. Those at the Fermi level are averaged over about 0.1 eV, so beside a steep edge they take in its tail.", "The rest of the states lies in shells that aren't named, such as most elements' outer s, or in no orbital, as between the atoms. Most metals' empty p shells aren't projected on, so their neighbours' counts and shares take in part of that weight.", "These states are calculated without spin–orbit coupling, which would split In 5p."], "values": {"filled_shells": {"Pd 4d": {"electrons_per_atom": 9.4, "centre_eV": -3.58, "lower_mark_eV": -4.9, "upper_mark_eV": -2.3}, "In 5s": {"electrons_per_atom": 1.2, "centre_eV": -5.34, "lower_mark_eV": -8.4, "upper_mark_eV": -1.4}, "In 5p": {"electrons_per_atom": 2.0, "centre_eV": -3.25, "lower_mark_eV": -7.4, "upper_mark_eV": -0.5}}, "states_at_the_fermi_level_per_eV_per_atom": 0.39, "mean_states_per_eV_per_atom_in_ranges_from_the_fermi_level": {"−1.5 to 0 eV": 0.39, "−0.3 to 0 eV": 0.39, "0 to 0.3 eV": 0.33, "0 to 1.5 eV": 0.32}, "shares_at_the_fermi_level_percent": {"In 5p": 63, "In 5s": 20, "Pd 4d": 10, "the rest": 7}, "states_at_the_fermi_level_per_eV_per_atom_of_its_element": {"Pd 4d": 0.17, "In 5s": 0.11, "In 5p": 0.36}}, "structure": {"cell": {"a": 13.438, "b": 4.286, "c": 8.864, "beta": 128.76}, "sites": [["Mg", "2a", 0, 0, 0], ["Pd", "4i", 0.4253, 0, 0.7728], ["In", "4i", 0.0131, 0, 0.6736], ["In", "4i", 0.2643, 0, 0.3801], ["In", "4i", 0.3069, 0, 0.9483]], "relaxed_in": "r²SCAN", "starting_structure": "a calculated one from the Alexandria database"}, "ground_state": {"method": "r²SCAN", "program": "our DFT code", "energy_above_hull_meV_per_atom": 25, "magnetic_order": "none"}, "notes_on_the_results": {"notes": ["Within 1.5 eV of the Fermi level the density of states, per eV and atom and averaged over about 0.1 eV, is highest (0.44) at the lower end of that range. Within 1.5 eV of the Fermi level it is lowest (0.27) at +0.95 eV."]}, "run_times": {"this_property": ["Our DFT code, r²SCAN single point with density of states (9 atoms, 9×9×9 k-mesh, 17×17×17 k-mesh for the density of states): 99 s on 16 vCPUs (AMD EPYC)."]}}